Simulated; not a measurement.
{"material": "amorphous B₇₈N₂₂ at 2.123 g/cm³", "family": "covalent amorphous films", "design": {"base": "B", "second": "N", "second_percent": 22, "third": null, "third_percent": 0, "fourth": null, "fourth_percent": 0, "packing": 73}, "nominal_atomic_percent": {"B": 78.0, "N": 22.0}, "method": "One cell of this glass, which learned potentials quenched from the melt and DFT then relaxed. One cell's values scatter about the glass's. Springs hindered gas molecules from forming while it was hot, and where there is Si they also hinder any O from bonding to C or H. The density is an input. So fast a quench leaves far more dangling bonds than a real film has, and the composition may really crystallise or unmix. VASP then calculated the cells in r²SCAN+rVV10 at one k-point, without spin. A cell counts as relaxed if no force is over 0.15 eV/Å. A learned potential proposes how the ions follow a strain or a field, and directions in which it slides are pinned. That can leave one cell's modulus a fifth too high. The moduli are Voigt's averages, an upper bound. Neighbours are counted within 0.4 Å of the sum of their covalent radii but not across four-membered rings, and their means are over the atoms other than hydrogen. The mean bond length averages each kind of bond's median, and leaves out bonds to hydrogen. The formation energy is from the elements' crystals and molecules, whose runs had their own cutoff and k-meshes, with no correction. The electrons' responses are plain r²SCAN's. The spectrum is of independent electrons on a finer mesh, with the empty bands raised by HSE06's shift. The index is at 633 nm, from ε∞ in a finite field, with that spectrum's dispersion. A defect's absorption can pull a cell's index below √ε∞.", "check_against_measurements": {"summary": "Against measurements on deposited films, at their measured densities, this method's mean error, and its root-mean-square error in a change, were: Young's modulus 15% high and 31% (9 cases, and 4 with no value); index 31% high and 76% (10 cases, and 7 with no value); dielectric constant κ 4% low and 23% (13 cases, and 1 with no value). Over amorphous materials of all sorts, they were 1% high and 2% for 50 bond lengths, and 1% high and 13% for 53 coordination numbers. The index did no better than predicting no change. No formation energy or thermal conductivity was compared.", "properties": {"Young's modulus": {"bar": "missed, with an error in a change of 31%, against a bar of 22% and 143% for predicting no change", "least_change_taken_as_resolved": "37%"}, "dielectric constant κ": {"bar": "missed, with an error in a change of 23%, against a bar of 15% and 40% for predicting no change", "least_change_taken_as_resolved": "27%"}, "mean bond length": {"bar": "missed, with an error in a change of 2.7% among films, against a bar of 2% and 22% for predicting no change", "least_change_taken_as_resolved": "4%"}, "mean coordination number": {"bar": "missed, with an error in a change of 13% (15% among films), against a bar of 10% and 69% for predicting no change", "least_change_taken_as_resolved": "17%"}}, "failed": {"refractive index": "an error in a change of 76%, against a bar of 3.5% and 18% for predicting no change"}}, "atoms_in_the_cell": {"B": 78, "N": 22}, "density_g_per_cm3": 2.123, "youngs_modulus_gpa": 233.294, "mean_coordination": 4.46, "mean_bond_length_angstrom": 1.684, "formation_energy_ev_per_atom": -0.215, "pressure_gpa": -1.907, "bulk_modulus_gpa": 148.344, "shear_modulus_gpa": 94.231, "failures": [], "structure_from_the_learned_potential": {"cubic_cell_side_angstrom": 9.657, "positions_angstrom": {"B": [[8.066, 4.823, 3.396], [8.972, 8.206, 4.073], [9.224, 4.084, 6.353], [3.672, 9.193, 2.386], [4.067, 8.256, 0.316], [0.966, 5.065, 3.41], [8.045, 0.183, 4.34], [3.515, 4.279, 5.426], [2.68, 5.886, 3.206], [4.947, 2.338, 1.176], [9.447, 1.121, 4.88], [2.233, 5.429, 5.969], [0.578, 8.94, 3.003], [5.714, 3.924, 3.558], [6.965, 3.856, 1.271], [4.692, 3.373, 6.394], [5.46, 8.703, 4.733], [0.801, 0.042, 5.892], [2.967, 0.423, 3.783], [0.673, 7.122, 9.121], [6.753, 0.42, 3.234], [8.052, 3.555, 5.183], [2.323, 4.151, 1.085], [1.31, 2.573, 9.263], [5.321, 8.483, 8.901], [1.224, 0.552, 4.025], [3.437, 3.593, 8.604], [6.85, 9.042, 5.851], [7.869, 6.719, 4.409], [3.077, 7.178, 2.209], [3.58, 5.942, 9.551], [6.171, 3.159, 5.245], [2.291, 8.993, 4.976], [3.917, 8.789, 5.55], [2.969, 3.198, 4.131], [2.359, 4.171, 2.759], [5.543, 1.226, 2.465], [4.578, 0.905, 0.408], [4.576, 2.728, 2.873], [3.292, 2.463, 5.741], [6.43, 7.386, 5.198], [8.236, 9.074, 2.716], [2.258, 1.848, 7.051], [8.472, 5.259, 5.164], [5.43, 0.392, 7.515], [8.266, 3.83, 8.741], [3.934, 4.614, 3.76], [4.529, 7.197, 5.371], [5.656, 2.083, 3.995], [5.836, 3.488, 8.706], [2.235, 8.662, 3.187], [5.65, 6.056, 5.97], [5.263, 0.232, 5.989], [7.521, 6.369, 6.069], [0.372, 2.114, 3.464], [9.002, 6.362, 1.863], [7.24, 3.628, 6.577], [7.958, 7.294, 2.82], [7.019, 7.639, 6.949], [0.766, 4.791, 5.197], [1.588, 6.274, 4.588], [4.97, 1.809, 5.561], [6.617, 8.219, 2.552], [0.712, 4.742, 8.709], [9.44, 3.737, 1.396], [8.757, 9.241, 5.64], [9.549, 2.788, 5.03], [0.898, 0.272, 8.498], [5.299, 9.033, 2.983], [2.436, 6.039, 7.481], [3.347, 6.044, 4.824], [9.624, 8.434, 0.635], [4.935, 6.664, 7.414], [1.056, 7.864, 4.412], [0.064, 1.196, 1.2], [5.255, 4.638, 5.171], [1.258, 3.487, 3.997], [3.865, 1.751, 4.179]], "N": [[1.391, 0.677, 7.173], [3.526, 7.033, 0.863], [4.671, 3.533, 7.886], [1.282, 6.055, 8.453], [9.571, 2.313, 2.073], [9.539, 6.993, 0.719], [8.222, 3.894, 0.522], [2.353, 2.689, 8.283], [0.584, 8.606, 9.001], [5.41, 0.346, 8.858], [5.939, 7.569, 8.008], [3.733, 9.5, 0.915], [3.7, 6.331, 8.115], [6.909, 4.262, 2.698], [5.852, 3.335, 0.499], [1.014, 3.885, 0.373], [3.316, 4.54, 0.103], [7.077, 3.639, 7.957], [9.406, 9.437, 1.694], [9.357, 4.99, 2.474], [9.423, 4.093, 7.864], [0.642, 1.344, 9.515]]}}, "structure_relaxed_by_dft": {"cubic_cell_side_angstrom": 9.657, "positions_angstrom": {"B": [[8.032, 5.114, 3.292], [8.966, 8.13, 3.986], [9.049, 4.493, 6.56], [3.658, 8.993, 2.407], [4.074, 8.236, 0.242], [0.955, 5.043, 3.451], [8.001, 0.018, 4.238], [3.533, 4.289, 5.477], [2.741, 5.858, 3.204], [5.042, 2.244, 1.229], [9.422, 1.003, 4.662], [2.242, 5.446, 5.977], [0.572, 8.917, 2.932], [5.741, 4.004, 3.688], [6.934, 3.88, 1.374], [4.712, 3.386, 6.482], [5.482, 8.642, 4.695], [0.808, 0.098, 5.861], [3.069, 0.378, 3.777], [0.727, 7.168, 9.077], [6.659, 0.123, 2.875], [8.134, 3.538, 5.353], [2.302, 4.152, 1.138], [1.242, 2.628, 9.258], [5.248, 8.54, 8.762], [1.283, 0.561, 3.859], [3.411, 3.609, 8.666], [6.881, 9.029, 5.723], [7.91, 6.669, 4.376], [3.182, 7.185, 2.203], [3.612, 5.906, 9.57], [6.184, 3.204, 5.373], [2.244, 9.004, 4.955], [3.919, 8.831, 5.466], [2.971, 3.188, 4.194], [2.317, 4.132, 2.82], [5.74, 1.468, 2.697], [4.552, 0.87, 0.376], [4.545, 2.829, 3.045], [3.275, 2.489, 5.788], [6.486, 7.347, 5.207], [8.155, 9.006, 2.609], [2.224, 1.901, 7.07], [8.531, 5.265, 5.151], [5.299, 0.453, 7.402], [8.216, 3.855, 8.854], [3.969, 4.58, 3.798], [4.552, 7.197, 5.281], [5.646, 2.209, 4.128], [5.816, 3.384, 8.792], [2.169, 8.727, 3.166], [5.67, 6.093, 6.004], [5.298, 0.194, 5.89], [7.662, 6.415, 6.091], [0.481, 2.042, 3.375], [9.054, 6.359, 1.81], [7.333, 3.39, 6.725], [7.939, 7.165, 2.775], [7.066, 7.694, 6.908], [0.754, 4.831, 5.226], [1.587, 6.263, 4.571], [4.981, 1.848, 5.658], [6.657, 8.146, 2.373], [0.713, 4.851, 8.806], [9.424, 3.767, 1.427], [8.81, 9.193, 5.539], [9.382, 2.639, 4.783], [0.841, 0.332, 8.46], [5.237, 8.702, 2.971], [2.515, 6.013, 7.504], [3.352, 6.07, 4.834], [9.6, 8.454, 0.581], [5.032, 6.631, 7.483], [1.081, 7.815, 4.244], [0.008, 1.218, 1.165], [5.264, 4.668, 5.298], [1.221, 3.476, 4.097], [3.879, 1.742, 4.263]], "N": [[1.314, 0.771, 7.145], [3.549, 7.025, 0.814], [4.671, 3.501, 7.977], [1.396, 6.089, 8.498], [9.567, 2.332, 2.039], [9.524, 7.012, 0.642], [8.168, 3.925, 0.612], [2.301, 2.744, 8.299], [0.591, 8.646, 8.961], [5.278, 0.422, 8.749], [6.007, 7.616, 7.999], [3.818, 9.449, 0.957], [3.804, 6.218, 8.125], [6.885, 4.346, 2.759], [5.816, 3.295, 0.61], [0.984, 3.932, 0.398], [3.316, 4.517, 0.176], [7.084, 3.416, 8.078], [9.351, 9.431, 1.643], [9.391, 5.021, 2.462], [9.303, 4.358, 8.011], [0.554, 1.395, 9.475]]}}, "run_times": ["melt and quenches on learned NEPs in LAMMPS, and an anneal on PET-MAD-S 1.6, 6 runs (100 atoms): 4,290 to 4,511 s each on 4 vCPUs (AMD EPYC).", "r²SCAN+rVV10 relaxation in VASP, 4 runs (100 atoms): 388 to 701 s each on 16 vCPUs (AMD EPYC, Intel Xeon).", "r²SCAN response to a field in VASP (100 atoms): 1,199 s on 16 vCPUs (Intel Xeon).", "r²SCAN+rVV10 force constants in VASP (100 atoms): 325 s on 16 vCPUs (AMD EPYC).", "r²SCAN+rVV10 elastic constants in VASP, 4 runs (100 atoms): 921 to 1,024 s each on 16 vCPUs (AMD EPYC).", "HSE06 levels in VASP, 2 runs (100 atoms): 46 to 67 s each on 16 vCPUs (AMD EPYC, Intel Xeon).", "r²SCAN optical spectrum in VASP, 2 runs (100 atoms): 214 to 230 s each on 16 vCPUs (AMD EPYC).", "r²SCAN response to a field in VASP, with no result: 2,158 s on 16 vCPUs (AMD EPYC)."]}